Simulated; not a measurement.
{"formula": "VF5", "space_group": "Pnma", "property": "effective masses", "method": {"name": "r²SCAN+rVV10 without spin–orbit coupling or phonons, as the bare bands' conductivity masses, averaged over each edge's carriers at 300 K", "program": "The DFT code and BoltzTraP2 26.3.1"}, "notes": ["A carrier's mass is the harmonic mean over directions.", "The distance to the next band is the least at one k-point, among the states within 0.1 eV of the edge.", "Values are capped at 50 mₑ. A heavier mass is only rough, and the interpolation's noise can make it far too light.", "Coordinates of k are in the reciprocal axes of the conventional cell.", "The remaining notes are on the crystal's structure and ground state.", "The gap of a halide in r²SCAN+rVV10 is typically 25 to 35% too narrow, by our tests."], "caution": "Some of these results are doubtful; see the notes after them.", "structure": {"cell": {"a": 7.327, "b": 5.378, "c": 15.786}, "sites": [["V", "4c", 0.045, 0.25, 0.1419], ["V", "4c", 0.1016, 0.25, 0.6206], ["F", "4c", 0.0152, 0.25, 0.7223], ["F", "4c", 0.0244, 0.25, 0.2509], ["F", "4c", 0.1507, 0.25, 0.0439], ["F", "4c", 0.2578, 0.25, 0.538], ["F", "8d", 0.0307, 0.5141, 0.4167], ["F", "8d", 0.1035, 0.5144, 0.8777], ["F", "8d", 0.233, 0.5007, 0.1686]], "relaxed_in": "r²SCAN+rVV10", "starting_structure": "a measured one from the Crystallography Open Database"}, "values": {"electron_mass_mₑ": 5.4, "electron_masses_by_direction_mₑ": {"along b": 2.2, "along a": 10, "along c": "over 50"}, "electron_density_of_states_mass_mₑ": 9.5, "effective_density_of_conduction_states_at_300_K_per_cm3": 7.3e+20, "conduction_bottom_at": "Γ", "distance_to_the_next_conduction_band_eV": 0.0, "hole_mass_mₑ": 17, "hole_masses_by_direction_mₑ": {"along b": 11, "along a": 14, "along c": "over 50"}, "hole_density_of_states_mass_mₑ": 18, "effective_density_of_valence_states_at_300_K_per_cm3": 1.8e+21, "valence_top_at": "near k = (0, 0.25, 0)", "distance_to_the_next_valence_band_eV": 0.0}, "ground_state": {"method": "r²SCAN+rVV10", "program": "dft", "energy_above_hull_meV_per_atom": 0, "magnetic_order": "none"}, "notes_on_the_results": {"notes": ["Electrons, whose edge lies at Γ: 2.21 mₑ along b, 10.2 along a and 1000 along c, with a harmonic mean of 5.43. Their density-of-states mass, with all bands and valleys, is 9.47 mₑ. Two bands meet at the edge.", "Holes, whose edge lies at a point near k = (0, 0.25, 0): 10.8 mₑ along b, 14.2 along a and 56 along c, with a harmonic mean of 16.6. Their density-of-states mass, with all bands and valleys, is 17.6 mₑ. At the edge's own wavevector, the next band lies 0.01 eV lower. Among the states within 0.1 eV of the edge, that vertical distance falls to zero.", "The remaining notes are on the crystal's structure and ground state.", "Its volume ends 9% smaller than in the measured structure from which it began. The calculation leaves out thermal and zero-point expansion."], "on_the_method": {"known_error": "We have no test on bands as narrow as its electrons' and holes', whose masses depend strongly on the functional, and whose real carriers often hop as small polarons."}}, "run_times": {"this_property": ["r²SCAN+rVV10 single point with band energies, 6 runs (48 atoms, 18 k-points): from 7 s (bands at 2 k-points) to 2.5 min (bands at 320 k-points) on 16 vCPUs (AMD EPYC), summing to 6.1 min.", "BoltzTraP2, band interpolation and Boltzmann transport (48 atoms, 27 bands, 172 irreducible k-points): 5 s on 4 vCPUs (Intel Xeon).", "Together these used 97 vCPU-minutes."]}}